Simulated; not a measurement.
{"formula": "BaGeO3", "space_group": "P-1", "property": "electric field gradients and quadrupole couplings", "method": {"name": "r²SCAN", "program": "dft", "known_error": "In our tests on 74 crystals, 83 quadrupole couplings of various elements lay typically 10% from the measured ones, and within 25% four times in five, though small ones can be far off."}, "notes": ["The gradients are for atoms at rest. Vzz is the tensor's principal value of largest size. A coupling is the size of eQVzz/h, for the isotope's tabulated quadrupole moment Q (Stone, IAEA, INDC(NDS)-0833, 2021). A site's number counts its element's sites in the structure's order.", "The remaining notes are on the crystal's structure and ground state.", "The gap in r²SCAN is typically 20 to 30% too narrow, by our tests."], "caution": "Some of these results are doubtful; see the notes after them.", "values": {"sites": {"Ba1": {"Vzz_1e21_V_per_m2": -9.7, "asymmetry": 0.41, "isotope": "137Ba", "quadrupole_coupling_size_MHz": 55.3, "highest_NQR_line_MHz": 28.4}, "Ba2": {"Vzz_1e21_V_per_m2": -16.3, "asymmetry": 0.27, "isotope": "137Ba", "quadrupole_coupling_size_MHz": 93.1, "highest_NQR_line_MHz": 47.1}, "Ba3": {"Vzz_1e21_V_per_m2": -7.02, "asymmetry": 0.74, "isotope": "137Ba", "quadrupole_coupling_size_MHz": 40.1, "highest_NQR_line_MHz": 21.8}, "Ge1": {"Vzz_1e21_V_per_m2": -11.9, "asymmetry": 0.43, "isotope": "73Ge", "quadrupole_coupling_size_MHz": 56.4, "highest_NQR_line_MHz": 9.26}, "Ge2": {"Vzz_1e21_V_per_m2": -7.82, "asymmetry": 0.88, "isotope": "73Ge", "quadrupole_coupling_size_MHz": 37.0, "highest_NQR_line_MHz": 5.76}, "Ge3": {"Vzz_1e21_V_per_m2": -12.3, "asymmetry": 0.59, "isotope": "73Ge", "quadrupole_coupling_size_MHz": 58.1, "highest_NQR_line_MHz": 9.4}, "O1": {"Vzz_1e21_V_per_m2": 9.73, "asymmetry": 0.13, "Vzz_axis": "towards a neighbouring Ge", "isotope": "17O", "quadrupole_coupling_size_MHz": 6.02, "highest_NQR_line_MHz": 1.8}, "O2": {"Vzz_1e21_V_per_m2": 8.62, "asymmetry": 0.12, "Vzz_axis": "towards a neighbouring Ge", "isotope": "17O", "quadrupole_coupling_size_MHz": 5.34, "highest_NQR_line_MHz": 1.6}, "O3": {"Vzz_1e21_V_per_m2": 9.53, "asymmetry": 0.14, "Vzz_axis": "towards a neighbouring Ge", "isotope": "17O", "quadrupole_coupling_size_MHz": 5.9, "highest_NQR_line_MHz": 1.76}, "O4": {"Vzz_1e21_V_per_m2": 10.0, "asymmetry": 0.08, "Vzz_axis": "towards a neighbouring Ge", "isotope": "17O", "quadrupole_coupling_size_MHz": 6.2, "highest_NQR_line_MHz": 1.86}, "O5": {"Vzz_1e21_V_per_m2": 10.4, "asymmetry": 0.11, "Vzz_axis": "towards a neighbouring Ge", "isotope": "17O", "quadrupole_coupling_size_MHz": 6.46, "highest_NQR_line_MHz": 1.93}, "O6": {"Vzz_1e21_V_per_m2": 10.1, "asymmetry": 0.55, "Vzz_axis": "at 25° to its shortest bond (to Ge)", "isotope": "17O", "quadrupole_coupling_size_MHz": 6.23, "highest_NQR_line_MHz": 1.78}, "O7": {"Vzz_1e21_V_per_m2": 9.34, "asymmetry": 0.11, "Vzz_axis": "towards a neighbouring Ge", "isotope": "17O", "quadrupole_coupling_size_MHz": 5.78, "highest_NQR_line_MHz": 1.73}, "O8": {"Vzz_1e21_V_per_m2": 10.3, "asymmetry": 0.27, "Vzz_axis": "at 23° to its shortest bond (to Ge)", "isotope": "17O", "quadrupole_coupling_size_MHz": 6.37, "highest_NQR_line_MHz": 1.88}, "O9": {"Vzz_1e21_V_per_m2": 10.8, "asymmetry": 0.67, "Vzz_axis": "at 26° to its shortest bond (to Ge)", "isotope": "17O", "quadrupole_coupling_size_MHz": 6.71, "highest_NQR_line_MHz": 1.87}}}, "structure": {"cell": {"a": 7.509, "b": 8.056, "c": 9.485, "alpha": 106.51, "beta": 93.73, "gamma": 95.13}, "sites": [["Ba", "2i", 0.0507, 0.2577, 0.4928], ["Ba", "2i", 0.2054, 0.9403, 0.1242], ["Ba", "2i", 0.3171, 0.4816, 0.2195], ["Ge", "2i", 0.2101, 0.5582, 0.8301], ["Ge", "2i", 0.2422, 0.1508, 0.8021], ["Ge", "2i", 0.4329, 0.8036, 0.6527], ["O", "2i", 0.0195, 0.55, 0.7151], ["O", "2i", 0.0485, 0.06, 0.6847], ["O", "2i", 0.1987, 0.1694, 0.9821], ["O", "2i", 0.2101, 0.6141, 0.0182], ["O", "2i", 0.2941, 0.7124, 0.4941], ["O", "2i", 0.311, 0.3559, 0.7675], ["O", "2i", 0.3388, 0.2157, 0.3487], ["O", "2i", 0.3807, 0.7112, 0.8004], ["O", "2i", 0.4297, 0.0336, 0.7457]], "relaxed_in": "r²SCAN", "starting_structure": "a calculated one from the Alexandria database"}, "ground_state": {"method": "r²SCAN", "program": "dft", "energy_above_hull_meV_per_atom": 51, "magnetic_order": "none"}, "notes_on_the_results": {"notes": ["By Löwdin's projections, O5's p orbital along the axis of Vzz holds 1.51 electrons, and the two across it 1.77 each on average; O8's p orbital along the axis of Vzz holds 1.51 electrons, and the two across it 1.78 each on average; O9's p orbital along the axis of Vzz holds 1.50 electrons, and the two across it 1.78 each on average. These counts move charge from anions to cations, so they compare only between sites with like neighbours, and to about 0.03 electron. In our tests such counts followed large changes of a gradient, but not always those of about 10%.", "Where the asymmetry is near 1, Vzz's sign and axis say little.", "The remaining notes are on the crystal's structure and ground state.", "The crystal lies 51 meV per atom above another structure of this formula, one from OQMD in space group C2/c.", "Another structure of this formula, one from the Materials Project in space group P2_12_12_1, lies 37 meV per atom below the crystal."]}, "run_times": {"this_property": ["r²SCAN single point with electric field gradients (30 atoms, 75 k-points): 20 s on 16 vCPUs (AMD EPYC).", "r²SCAN single point (30 atoms, 75 k-points): 16 s on 16 vCPUs (AMD EPYC).", "Together these used 9.6 vCPU-minutes."]}}